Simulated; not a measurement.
{"film": "amorphous In–Ga oxide (In:Ga = 1:5)", "defect": "one H in an oxygen vacancy", "method": "Plane-wave PAW DFT in VASP 6.6.1, with the potentials In_d, Ga_d_GW, Zn, O and H, at 450 eV, in a periodic amorphous cell of about 72 metal atoms, made self-consistent at the one k-point (¼, ¼, ¼). Each run begins with a rough one in PBEsol, which in a charged cell gives a BRMIX warning, as it starts from neutral atoms. Every run is a single point at a structure that r²SCAN relaxed in our DFT code, in a cell that a learned potential had quenched. A defect's structure is a minimum from a search about one site. It needn't be the lowest there, nor its charge the stable one. The cell has one defect for about 100 O, and a uniform background cancels any charge. Its O are matched to the perfect film's by the least movement, which also names any vacant site, and a distance from the defect is from the nearest of that site and its H. r²SCAN and LAK are meta-GGAs, and HSE06 is a screened hybrid. A quadrupole coupling, as NMR sees it, is C_Q = eQV_zz/h, where V_zz is the largest principal value in size of the electric field gradient at the nucleus, with the atoms at rest and no spin. η is that tensor's asymmetry, from 0 to 1, and near 1 the sign of C_Q means little. Q is 2.85783 for ²H, −25.58 for ¹⁷O, 772 for ¹¹⁵In, 107 for ⁷¹Ga and 122 for ⁶⁷Zn, in mb (Pyykkö, Mol. Phys. 116, 1328, 2018), the last good to 8%. The cores are frozen, so their polarisation is left out. The atoms described are any H, any hydroxyl's O, the nearest metal to any H on metal and, where electrons are trapped, the nearby metal or pair of metals whose spheres gain most s electrons in r²SCAN. Beside an H, those must also match the metals that hold the electrons in our DFT code. If that leaves no O or no metal, the most changed one is added, which is that within 4 Å whose 1s level the defect moves most, up or down. In, Ga and Zn count as bonded to O within 2.65, 2.35 and 2.5 Å, and to H within 2.45, 2.2 and 2.25, and H to O within 1.3.", "film's_making": "The film is modelled by 8 cubic, periodic and stoichiometric cells of 180 atoms, with no surface and no hydrogen of their own. A learned potential cooled each from a melt, at 10 K/ps from 1,900 to 700 K, at no pressure. r²SCAN relaxed the cells to zero pressure, though a cube keeps a shear stress of about 1 GPa, and aged them: it put a vacancy (neutral, and +2) or a proton at each O, or a hydride beside each metal atom, relaxed, undid that and relaxed again, and kept any form that was over 0.04 eV lower with no O–O or metal–metal bond. A wider search can still find lower ones. A sputtered or ALD film isn't made so, and its structure may differ.", "known_errors": "Against PySCF's r²SCAN with all electrons in 11 small molecules, the gradients at In, Ga and Zn were on average 10 to 12% too small with the usual potentials, and 2 to 4% with semicore ones, which free the next s and p shells. With either they were about 4% too small at O, and 3% too large at H. In four cells of amorphous InGaZnO₄, semicore potentials raised In's by 10%, Ga's by 9% and Zn's by 4%. No value here is corrected for that. In five defects' cells with the usual potentials, a cutoff of 600 eV or four k-points moved an element's in r²SCAN by under 1% on average. No larger cell was tried, and no second code has repeated a film.", "lab_check": "Against seven measured couplings of Zn, Ga and O in crystalline oxides and hydroxides, r²SCAN's median miss was 20%, which misses our bar of 15%, LAK's 20% and HSE06's 18%. r²SCAN's were 20 to 26% too small at three Ga, 43% at the one Zn, and up to 17% too large at three O. With semicore potentials, which we tried afterwards, its median miss was 18%. We found none at In or H, or in a film.", "series": "Quadrupole couplings: single H atoms in oxygen vacancies in amorphous In–Ga oxide (In:Ga = 1:5)", "cell": {"name": "cell 4, site 73", "atoms_with_no_defect": "In12 Ga60 O108", "side_Å": 13.06, "film's_density_g/cm³": 5.5}, "charge": "+1", "hydrogen_is": "H on metal", "metals_about_the_vacant_site_in_the_perfect_film": "Ga3", "atoms_within_4_Å_of_the_defect_or_described_below,_by_their_numbers_in_this_cell,_xyz_in_Å": "the vacant site: -0.07 -0.35 0.02; H 179: 0.00 0.00 0.00; Ga 30: 0.64 1.45 -0.09; Ga 69: -0.01 -1.28 -1.48; O 148: 0.07 -2.18 0.26; Ga 61: -0.22 -1.34 1.93; O 91: -0.98 2.42 0.00; O 146: -0.40 0.12 -2.63; O 177: -0.47 0.39 2.63; O 75: 1.63 1.47 -1.61; O 107: 2.02 1.64 1.19; O 79: 1.66 -1.85 -2.14; O 117: -1.18 -2.70 -2.06; O 97: 1.18 -2.02 2.90; O 176: -1.66 -2.37 2.48; Ga 65: -2.69 2.23 -0.73; Ga 17: 1.18 -3.75 0.40; Ga 68: 0.95 1.24 -3.46; O 113: -2.98 -0.55 -2.44; O 84: -3.71 0.88 -0.06", "nuclei": [{"nucleus": "²H of atom 179", "is": "an H on metal", "neighbours_(and_how_many_O_each_metal_has)": "Ga at 1.59 Å (3 O), Ga at 1.96 Å (4 O); nearest O at 2.20 and 2.61 Å", "C_Q_MHz": {"r²SCAN": 0.073, "LAK": 0.077, "HSE06": 0.074}, "η": {"r²SCAN": 0.33, "LAK": 0.34, "HSE06": 0.35}}, {"nucleus": "¹⁷O of atom 148", "is": "the most changed O within 4 Å", "neighbours_(and_how_many_O_each_metal_has)": "Ga at 1.89 Å (4 O), Ga at 1.92 Å (4 O), Ga at 1.96 Å (4 O); H at 2.20 Å", "from_the_defect_Å": 1.86, "in_the_perfect_film": "Ga at 1.85 Å (4 O), Ga at 1.99 Å (5 O), In at 2.25 Å (6 O)", "moved_from_there_Å": 0.85, "in_the_perfect_film_in_r²SCAN": {"C_Q_MHz": 3.62, "η": 0.52}, "C_Q_MHz": {"r²SCAN": 5.87, "LAK": 5.42, "HSE06": 6.08}, "η": {"r²SCAN": 0.21, "LAK": 0.22, "HSE06": 0.21}}, {"nucleus": "⁷¹Ga of atom 30", "is": "the nearest metal to an H on metal", "neighbours": "O at 1.81, 1.89 and 1.89 Å; H at 1.59 Å; nearest metal Ga at 3.12 Å", "from_the_defect_Å": 1.59, "in_the_perfect_film": "O at 1.82, 1.85, 1.88 and 1.89 Å; nearest metal Ga at 3.14 Å", "moved_from_there_Å": 0.11, "in_the_perfect_film_in_r²SCAN": {"C_Q_MHz": -11.7, "η": 0.14}, "C_Q_MHz": {"r²SCAN": -15.1, "LAK": -14.9, "HSE06": -15.5}, "η": {"r²SCAN": 0.24, "LAK": 0.22, "HSE06": 0.22}}], "other_atoms_within_4_Å": {"columns": "the atom (and its neighbours), its distance from the defect in Å, C_Q in MHz in the perfect film in r²SCAN, the same here in r²SCAN, LAK and HSE06, and η here in r²SCAN", "rows": ["Ga 69 (4 O and 1 H, was 4 O) 1.76 -12.2 -19.4 -19.6 -20.4 0.34", "Ga 61 (4 O, was 5 O) 2.16 -12.7 12.1 12.3 12.5 0.49", "O 91 (Ga3) 2.61 5.56 5.28 4.92 5.51 0.50", "O 146 (InGa2) 2.67 4.29 -5.65 -5.40 -5.81 0.72", "O 177 (Ga3) 2.70 5.74 5.97 5.74 6.10 0.51", "O 75 (Ga3) 2.72 4.82 4.71 4.36 4.92 0.87", "O 107 (Ga3) 2.86 5.93 5.88 5.58 6.07 0.30", "O 79 (InGa2) 3.15 5.08 5.43 5.11 5.62 0.59", "O 117 (Ga3) 3.33 6.67 5.84 5.48 6.01 0.34", "O 97 (InGa2) 3.56 5.14 5.37 5.02 5.59 0.09", "O 176 (InGa2) 3.56 4.81 5.54 5.10 5.79 0.13", "Ga 65 (4 O) 3.57 16.7 17.4 17.4 18.2 0.78", "Ga 17 (4 O) 3.64 -18.4 -20.3 -20.2 -21.0 0.27", "Ga 68 (5 O) 3.80 -23.9 -18.2 -18.3 -18.9 0.16", "O 113 (InGa2) 3.81 4.45 4.89 4.49 5.11 0.46", "O 84 (Ga3) 3.82 5.26 5.25 4.81 5.48 0.54"]}, "run_times": ["r²SCAN ground state, with core levels and field gradients, in VASP, 2 runs (180 atoms): 589 to 686 s each on 16 vCPUs (AMD EPYC, Intel Xeon).", "LAK ground state, with core levels and field gradients, in VASP (180 atoms): 1,065 s on 16 vCPUs (AMD EPYC).", "HSE06 ground state, with core levels and field gradients, in VASP (180 atoms): 3,628 s on 16 vCPUs (Intel Xeon)."]}